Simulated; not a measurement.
{"formula": "ScHfCoRh", "space_group": "F-43m", "property": "magnetocrystalline anisotropy and orbital moments", "method": {"name": "r²SCAN with spin–orbit coupling, by second variation with a local stand-in for r²SCAN's exchange–correlation kernel in the spins' response", "program": "dft", "known_error": "We haven't tested its orbital moments against measurements."}, "notes": ["Orbital moments are means over a site's atoms, within atomic spheres, in second variation, and positive where parallel to the atom's spin.", "The finest k-mesh has 512 points, with 49 empty bands and a smearing of 0.1 eV.", "The remaining notes are on the crystal's structure and ground state.", "r²SCAN puts the magnetic metals Cr, Fe and Co too low in energy beside many of their compounds, so one that has been made can seem unstable, most of all where that element is among its competing phases.", "r²SCAN can give a metal moments that are too large, or that the real one lacks, and can choose the wrong order."], "structure": {"cell": {"a": 6.408}, "sites": [["Sc", "4a", 0, 0, 0], ["Hf", "4b", 0.5, 0.5, 0.5], ["Co", "4c", 0.25, 0.25, 0.25], ["Rh", "4d", 0.75, 0.75, 0.75]], "relaxed_in": "r²SCAN", "starting_structure": "a calculated one from the Alexandria database"}, "values": {"anisotropy_constant_MJ_per_m3": null, "spin_magnetisation_T": 0.18, "orbital_moments_μB": {"spins along a": {"Sc": -0.012, "Hf": -0.003, "Co": 0.053, "Rh": 0.022}}}, "ground_state": {"method": "r²SCAN", "program": "dft", "energy_above_hull_meV_per_atom": 65, "magnetic_order": "ferromagnetic"}, "notes_on_the_results": {"notes": ["Spin–orbit coupling is added to the collinear state by second variation. In r²SCAN the spin moments within atomic spheres are Sc −0.14, Hf −0.15, Co 1.45, Rh 0.31 μB.", "The crystal and its order are cubic, so to second order in the coupling no direction is favoured. The fourth-order constant that is left isn't calculated. In a metal it is usually some hundredths of a MJ/m³, but can be much more where an atom has a large orbital moment."]}, "run_times": {"this_property": ["r²SCAN single point with force-theorem magnetic anisotropy (4 atoms, 8×8×8 k-mesh, spin-polarised): 36 s on 4 vCPUs (AMD EPYC)."]}}